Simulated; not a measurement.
{"formula": "CaTiPt2", "space_group": "P4/mmm", "property": "optical response and colour of a metal", "method": {"name": "r²SCAN", "program": "dft", "known_error": "In our tests on 21 metals, its reflectance near 633 nm missed the measured one by 4 percentage points in the median, but by 19 to 28 in copper, TiN and AuAl₂, and in an earlier test by 38 in VN."}, "notes": ["The spectrum is that of independent particles, without local fields or spin–orbit coupling. The free electrons' damping isn't calculated, but taken as 0.1 eV. The transitions between bands are smeared by 0.1 eV, and their lifetimes, which would smooth peaks and dips, are left out.", "A reflectance is a flat surface's at normal incidence, and the colour is that of its mirror reflection in daylight. They and ε are means over polarisations. The film is free-standing and has that mean ε, and the sunlight is AM1.5G. The sphere is far smaller than the wavelength, and a value for a range is a mean over photon energy.", "The lowest plasmon is taken as the first energy at which ε₁ rises through zero with an ε₂ under 2, or under 5 if that zero is sharp. The strongest peak of energy loss can lie far higher. Over 8 eV ε₁ often grazes zero, so the plasmon can be many eV wide, and another zero could have counted. Its energy hasn't been tested against measurement."], "structure": {"cell": {"a": 3.198, "c": 7.203}, "sites": [["Ca", "1a", 0, 0, 0], ["Ti", "1b", 0, 0, 0.5], ["Pt", "2h", 0.5, 0.5, 0.3016]], "relaxed_in": "r²SCAN", "starting_structure": "a calculated one from the Alexandria database"}, "values": {"unscreened_plasma_energy_of_free_electrons_eV": 4.71, "least_unscreened_plasma_energy_over_polarisations_eV": 3.35, "polarisation_of_plasmon_and_onset": "across c", "lowest_plasmon_eV": 11.01, "interband_onset_eV": null, "reflectance_percent": {"450 nm": 42, "550 nm": 56, "633 nm": 57, "650 nm": 56}, "permittivity_at_633_nm": {"ε1": -0.06, "ε2": 18}, "interband_ε2": {"0.5 eV": 24, "0.75 eV": 47, "1 eV": 48, "1.25 eV": 23, "1.5 eV": 13, "2 eV": 18, "3 eV": 9.4, "5 eV": 11}, "plasmonic_quality_−ε1/ε2_at_633_nm": 0.0, "colour_CIELAB": {"L*": 79, "a*": -2, "b*": 13, "C*": 13}, "sunlight_absorbed_by_an_opaque_piece_percent": 42, "daylight_through_a_10_nm_film_percent": 31, "width_of_hyperbolic_range_eV": 0.16, "absorption_of_a_small_sphere_in_water_um2_per_um3": {"400 to 700 nm": 20, "700 to 1350 nm": 4.9}, "mean_interband_ε2_from_800_to_2500_nm": 33}, "ground_state": {"method": "r²SCAN", "program": "dft", "energy_above_hull_meV_per_atom": 30, "magnetic_order": "none"}, "notes_on_the_results": {"notes": ["The free electrons' plasma energy is 4.71 eV (5.3 across c and 3.3 along c). The plasmon is given for light polarised across c, where the crystal conducts best. That polarisation's ε₁ first rises through zero at 2.82 eV, but with an ε₂ of 7.5 that is too damped to count as a plasmon. The lowest zero that is sharp, or has little loss, is the plasmon at 11.01 eV.", "Up to 8 eV, the mean ε₂ of the transitions between bands has local peaks of 56 at 0.9 eV, 18 at 2.0 eV, 12 at 4.2 eV and 5.5 at 7.1 eV. For light polarised across c, the ε₂ of the transitions between bands is already over 1 at 0.3 eV, the lowest energy that is looked at, so no onset is given. A clear window, in which it stays under 1 just above the plasmon, is looked for only where the plasmon lies under 5 eV.", "At 633 nm, by axis, ε is −7.1 + 16i across c and 14 + 21i along c. Depending on the polarisation, it reflects 61% across c and 49% along c, a contrast of 11 points by the unrounded values.", "Between 0.5 and 5 eV, a small sphere of it in water absorbs with its most prominent peak at 3.48 eV, where its cross-section for each volume is 29 μm² per μm³ and ε is 1.8 + 9.2i for the polarisation that absorbs most. By 5 eV that cross-section has risen further, to 48. The sphere's plasmon needs ε₁ near −3.5 and a small ε₂.", "From 1.36 eV to 1.52 eV the crystal is hyperbolic: ε₁ is negative for one polarisation and positive for another, and in both larger in size than ε₂. The loss matters least at 1.48 eV, where ε is −17 + 15i across c and 13 + 11i along c. Its lower end is set by the positive ε₁, and just beyond it ε is 10 + 10i along c. Its upper end is set by the negative ε₁, and just beyond it ε is −14 + 14i across c."]}, "run_times": {"this_property": ["r²SCAN single point with independent-particle optics (4 atoms, 768 k-points, 192-point k-mesh for the optics, 74 bands, k·p interpolation between the k-points): 38 s on 4 vCPUs (AMD EPYC)."]}}